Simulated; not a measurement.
{"formula": "K2BaPuO6", "space_group": "P2_1/c", "property": "electric field gradients and quadrupole couplings", "method": {"name": "r²SCAN", "program": "dft", "known_error": "In our tests on 74 crystals, none a known magnet or with a U, 83 quadrupole couplings lay typically 10% from the measured ones, but small ones can be far off, and in four salts with nearly degenerate d orbitals Fe's Mössbauer splittings were mostly 1.6 to 3 times too large."}, "notes": ["The gradients are for atoms at rest. Vzz is the tensor's principal value of largest size. A coupling is the size of eQVzz/h, for the isotope's tabulated quadrupole moment Q (Stone, IAEA, INDC(NDS)-0833, 2021). A site's number counts its element's sites in the structure's order.", "Spin–orbit coupling is left out, which can move the gradients at and beside Pu. In our tests it moved some heavy elements' by next to nothing, and Bi's in Bi₂Se₃ by over half.", "The gradients are those of the magnetic state, whose order, uneven filling of the orbitals or slight distortion can give a site a gradient or an asymmetry that the structure's symmetry forbids. Where it makes a site's atoms differ, the largest is given. An NQR line leaves out the hyperfine field of that order, which would split it.", "The remaining notes are on the crystal's structure and ground state.", "The ground state's two gaps alone don't show whether spin–orbit coupling has inverted the bands.", "With spin–orbit coupling a gap in r²SCAN is usually too narrow, unless the bands are inverted, so it needn't be nearer the real one than the gap without.", "r²SCAN can choose the wrong magnetic order, or give one to a crystal that really has none."], "caution": "The crystal's structure or ground state is in some doubt; see the notes after the results.", "structure": {"cell": {"a": 6.288, "b": 6.365, "c": 10.839, "beta": 125.2}, "sites": [["K", "4e", 0.2541, 0.033, 0.7465], ["Ba", "2a", 0, 0, 0], ["Pu", "2d", 0.5, 0, 0.5], ["O", "4e", 0.2046, 0.0373, 0.2891], ["O", "4e", 0.2819, 0.6758, 0.0336], ["O", "4e", 0.3793, 0.2462, 0.5529]], "relaxed_in": "r²SCAN", "starting_structure": "a calculated one from the Alexandria database"}, "values": {"sites": {"K": {"Vzz_1e21_V_per_m2": -1.19, "asymmetry": 0.15, "Vzz_axis": "at 51° to its shortest bond (to O)", "isotope": "39K", "quadrupole_coupling_size_MHz": 1.74, "highest_NQR_line_MHz": 0.871}, "Ba": {"Vzz_1e21_V_per_m2": -4.12, "asymmetry": 0.71, "isotope": "137Ba", "quadrupole_coupling_size_MHz": 23.5, "highest_NQR_line_MHz": 12.7}, "Pu": {"Vzz_1e21_V_per_m2": null}, "O1": {"Vzz_1e21_V_per_m2": 5.55, "asymmetry": 0.04, "isotope": "17O", "quadrupole_coupling_size_MHz": 3.44, "highest_NQR_line_MHz": 1.03}, "O2": {"Vzz_1e21_V_per_m2": 5.54, "asymmetry": 0.1, "isotope": "17O", "quadrupole_coupling_size_MHz": 3.43, "highest_NQR_line_MHz": 1.03}, "O3": {"Vzz_1e21_V_per_m2": 5.72, "asymmetry": 0.06, "isotope": "17O", "quadrupole_coupling_size_MHz": 3.54, "highest_NQR_line_MHz": 1.06}}}, "ground_state": {"method": "r²SCAN", "program": "dft", "energy_above_hull_meV_per_atom": 99, "magnetic_order": "ferrimagnetic"}, "notes_on_the_results": {"notes": ["In 10²¹ V/m², Vzz comes out as +25.2 (asymmetry 0.08) at Pu. That isn't given as a value, since the f shell may be partly filled, and this calculation can't be relied on for which of its orbitals are filled.", "Among the atoms of K, Vzz lies along 2 different directions.", "The remaining notes are on the crystal's structure and ground state.", "Where a spin is spread over several atoms, as here, the gap in r²SCAN was typically about half of HSE06's in our tests."]}, "run_times": {"this_property": ["r²SCAN single point with electric field gradients (20 atoms, 120 k-points, spin-polarised): 1.8 min on 16 vCPUs (Intel Xeon)."]}}